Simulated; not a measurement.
{"title": "Infrared bands before and after a step. Co-reactant's ligand exchange, on amorphous InGaZnO₄ with 6.9 OH per nm²: first WF₆ binds at O–H and loses F as HF; and in this step H₂O replaces the grafted group's F with OH, releasing HF", "sort": "co-reactant's ligand exchange", "process": "Steps of this sort occur in a co-reactant's half-cycle of atomic layer deposition. These molecules and this surface are one of many combinations that were calculated for comparison, and need not be a working process.", "equation": "O–WF₅* + H₂O → O–WF₄(OH)* + HF", "notation": "A star marks what is bound to the surface. The atoms before a grafted atom count the surface's hydrogens that its ligands have taken, and it may be bonded to more.", "surface": "amorphous InGaZnO₄ with 6.9 OH per nm², carrying the product of O–H* + WF₆ → O–WF₅* + HF. Its W atom is bonded to one O and one OH of the face's own", "molecules": ["WF₆, tungsten hexafluoride", "H₂O, water", "HF, hydrogen fluoride"], "series": [{"series": "on several surfaces: first WF₆ binds at X–H and loses F as HF; and in this step H₂O replaces the grafted group's F with OH, releasing HF", "what_changes": "the surface", "here": "amorphous InGaZnO₄ with 6.9 OH per nm²"}, {"series": "on amorphous InGaZnO₄ with 6.9 OH per nm²: first MF₆ binds at O–H and loses F as HF; and in this step H₂O replaces the grafted group's F with OH, releasing HF", "what_changes": "the central atom M", "here": "W"}], "method": {"structures": "The slab was cut from a glass that the learned potential PET-MAD-S 1.6 quenched from the melt, and that r²SCAN+rVV10 relaxed to zero stress. Its lower part is held, and carries three split water molecules. That potential placed the water, and annealed the slab, and r²SCAN+rVV10 then chose among several forms. This is one patch of 1.2 nm² of one glass, whose sites differ from each other and from other patches'. A learned potential (or in a few steps a rule) proposed the step's product, and r²SCAN+rVV10 in our DFT code relaxed it and the surface before the step. Lower forms may exist. The periodic cell is 10.83 by 10.76 Å at 88°, with about 10 Å of vacuum along z. For this record each method relaxed all but the 49 held atoms again, in that same cell, by our quasi-Newton optimiser on VASP's forces, to 0.015 eV/Å unless a doubt says otherwise.", "dft": "Plane-wave PAW DFT in VASP 6.6.1, with a cutoff of 520 eV, the Γ point alone, Gaussian smearing of 0.01 eV, a dipole correction, and no spin unless a note says so. A value is r²SCAN+rVV10's unless it names another method.", "vibrations": "Each method's force constants are from central differences of its forces, at ±0.03 Å, or ±0.015 Å for an H on C, N, O, F or another H. Only the atoms whose positions are listed move: the added and the reacting groups, some other groups whose bond to H the step stretches, shortens or turns, and some of the atoms that hold them. The others are held in place, and atoms that a translation of the slab relates share their constants.", "bands": "A band gathers nearby modes with one assignment, and gives their summed intensity and their mean wavenumber, weighted by the intensities of r²SCAN+rVV10's modes. Another method's modes, and those with every moving H replaced by D, are matched by overlap, and left out where that is poor. Modes under 300 cm⁻¹ aren't given, nor the slab's own, nor most that are dark because like groups move out of phase. A band's coupling is the kinetic energy that the held neighbours would have as free masses, as a share of its own. It's stated from 4%, where the band is less sure, and the band is left out from 8%, or from 30% for a ligand's own motion. Some that are given still lie among the slab's own phonons, and would mix with them.", "assignments": "Our code makes the assignments, by each bond's share of the potential energy and the bends' kinetic energies. Shares are rough for bends, and for bonds in a ring or a bridge, so a name with a share under half is unsure too. “On” lists a group's bonded neighbours, and a dash says nothing of a bond's order. Symmetric and antisymmetric compare a bridge's bonds to like atoms, and otherwise the like bonds of the atom that is named first. A skeletal bend changes the directions of the named atom's bonds to heavy atoms. Its share is scaled down above 1100 cm⁻¹, where such motion is mostly recoil. A group is called hydrogen-bonded if its H points towards a C, N, O or F within 2.2 Å, and weakly so within 2.6 Å. Those limits are 2.3 and 2.9 Å for a heavier chalcogen or halogen, and 1.8 and 2.05 Å for a hydride. A force constant is the Cartesian one between the bond's two atoms, along the bond, and not a valence one.", "intensities": "An intensity is the usual double-harmonic one, per mole of cells, for only the named directions of the field. The normal one is from the slope of the whole cell's dipole, so it includes the slab's screening, and is that for a field in the vacuum. That slope is found from the forces in fields of ±0.1 V/Å in PBEsol, and otherwise from the displacements. The in-plane one sums both directions, from PBEsol's Born charges by perturbation theory, with no dipole correction. These are rough on so few k-points, and what their sum misses zero by is taken off the slab's own heavy atoms.", "anharmonicity": "“With anharmonicity” is an estimate for stretches of H, which takes each bond as a Morse oscillator whose exponent is from DFT's forces at ±0.06 Å, with one exponent for all of a carbon's H. It's rough for hydrogen-bonded groups."}, "known_errors": ["Against 27 measured bands of groups on oxides and nitrides, mostly as powders or films, r²SCAN+rVV10's wavenumbers (with anharmonicity for stretches of H, and otherwise harmonic) are a median 1.5% off, or 27 cm⁻¹, with 11 too high. 25 are within 6%, and the worst is 9% off. Of 24 differences of 20 cm⁻¹ or more between like bands, 19 have the right sign, and their median error is 60%. 2 more measured bands couldn't be matched with a calculated one. 1 hadn't finished, and couldn't turn the verdict. That missed our marks, which were a median of 2.5%, nine in ten within 6%, four signs in five, and differences to 50%.", "Intensities weren't checked on surfaces. In 21 measured bands of 8 small gases, r²SCAN+rVV10's are a median 18% off, and lie between 0.7 and 1.6 times the measured ones, which are themselves unsure by 10 to 20%.", "On 10 structures, letting one more shell of atoms move moved the bands above 1200 cm⁻¹ by a median of under 0.1% (at most 0.9%), and moved or split the lower ones by a median 0.7% (at most 7.4%). The former's intensities of over 10 km/mol changed by a median of under 1% (at most 87%).", "On 10 structures, a cutoff of 800 eV with finer grids (or on a metal a finer k-mesh and semicore shells) moved the bands above 1200 cm⁻¹ by a median 0.4% (at most 0.9%), and moved or split the lower ones by a median 0.2% (at most 2.1%). The former's intensities of over 10 km/mol changed by a median 3% (at most 25%).", "Wavenumbers are unscaled, and are for this one structure at rest, with its periodic images moving in phase. Overtones, Fermi resonances, line widths, temperature, other conformers and sites, and coupling to groups that are held are all left out."], "before_the_step": {"moving_atoms": "Ga₂WHO₂F₅", "modes_given": "12 of 33", "bands": [{"assignment": "O–H stretch of weakly hydrogen-bonded OH on Ga and W", "at": "O66", "modes": 1, "harmonic_per_cm": {"r²SCAN+rVV10": 3647, "rev-vdW-DF2": 3521, "PBEsol": 3516}, "with_anharmonicity_per_cm": 3448, "harmonic_with_D_per_cm": 2656, "bond_Å": {"r²SCAN+rVV10": 0.971, "rev-vdW-DF2": 0.982, "PBEsol": 0.983}, "force_constant_eV_per_Å2": 45.3, "hydrogen_bond": "2.26 Å from H to O"}, {"assignment": "bend of OH on Ga and W", "at": "O66", "modes": 1, "harmonic_per_cm": {"r²SCAN+rVV10": 940, "rev-vdW-DF2": 914, "PBEsol": 894}, "harmonic_with_D_per_cm": 746}, {"assignment": "W–O stretch of O on Ga and W", "at": "O97", "share_percent": 74, "mixed_with": "Ga–O stretch of O on Ga and W (20%)", "modes": 1, "harmonic_per_cm": {"r²SCAN+rVV10": 871, "rev-vdW-DF2": 839, "PBEsol": 851}, "harmonic_with_D_per_cm": 874, "bond_Å": {"r²SCAN+rVV10": 1.797, "rev-vdW-DF2": 1.808, "PBEsol": 1.802}, "force_constant_eV_per_Å2": 29.9}, {"assignment": "bend of OH on Ga and W", "at": "O66", "share_percent": 70, "modes": 1, "harmonic_per_cm": {"r²SCAN+rVV10": 700, "rev-vdW-DF2": 661}}, {"assignment": "W–F stretch of F on W", "at": "F107", "modes": 1, "harmonic_per_cm": {"r²SCAN+rVV10": 685, "rev-vdW-DF2": 648}, "harmonic_with_D_per_cm": 686, "bond_Å": {"r²SCAN+rVV10": 1.863, "rev-vdW-DF2": 1.877, "PBEsol": 1.867}, "force_constant_eV_per_Å2": 24.6}, {"assignment": "W–F stretch of F on W", "at": "F107 F108 F110", "modes": 1, "harmonic_per_cm": {"r²SCAN+rVV10": 622, "rev-vdW-DF2": 598, "PBEsol": 611}, "harmonic_with_D_per_cm": 620, "bond_Å": {"r²SCAN+rVV10": 1.902, "rev-vdW-DF2": 1.915, "PBEsol": 1.904}, "force_constant_eV_per_Å2": 18.7}, {"assignment": "antisymmetric W–F stretch of F on W", "at": "F106 F108", "coupling_percent": 10, "modes": 1, "harmonic_per_cm": {"r²SCAN+rVV10": 592, "rev-vdW-DF2": 571, "PBEsol": 576}, "harmonic_with_D_per_cm": 589, "bond_Å": {"r²SCAN+rVV10": 1.905, "rev-vdW-DF2": 1.918, "PBEsol": 1.912}, "force_constant_eV_per_Å2": 17.7}, {"assignment": "Ga–O stretch of OH on Ga and W", "at": "O66", "share_percent": 39, "mixed_with": "antisymmetric W–F stretch of F on W (21%); Ga–F stretch of F on Ga and W (20%)", "modes": 1, "harmonic_per_cm": {"r²SCAN+rVV10": 589, "rev-vdW-DF2": 557, "PBEsol": 566}, "bond_Å": {"r²SCAN+rVV10": 1.967, "rev-vdW-DF2": 1.981, "PBEsol": 1.964}, "force_constant_eV_per_Å2": 6.4}, {"assignment": "antisymmetric W–F stretch of F on W", "at": "F106 F108 F110", "share_percent": 57, "mixed_with": "W–O stretch of OH on Ga and W (28%)", "coupling_percent": 8, "modes": 1, "harmonic_per_cm": {"r²SCAN+rVV10": 545, "rev-vdW-DF2": 519, "PBEsol": 529}, "harmonic_with_D_per_cm": 543, "bond_Å": {"r²SCAN+rVV10": 1.911, "rev-vdW-DF2": 1.923, "PBEsol": 1.914}, "force_constant_eV_per_Å2": 17.3}, {"assignment": "W–F stretch of F on W", "at": "F110", "share_percent": 30, "mixed_with": "W–O stretch of OH on Ga and W (20%); skeletal bend at W on five F and two O (18%)", "modes": 1, "harmonic_per_cm": {"r²SCAN+rVV10": 488, "rev-vdW-DF2": 468, "PBEsol": 472}, "normal_intensity_km_per_mol": {"r²SCAN+rVV10": 1.3, "rev-vdW-DF2": 1.5, "PBEsol": 1.1}, "bond_Å": {"r²SCAN+rVV10": 1.92, "rev-vdW-DF2": 1.932, "PBEsol": 1.919}, "force_constant_eV_per_Å2": 16.3}, {"assignment": "Ga–F stretch of F on Ga and W", "at": "F109", "share_percent": 45, "mixed_with": "W–O stretch of OH on Ga and W (17%)", "modes": 1, "harmonic_per_cm": {"r²SCAN+rVV10": 467, "rev-vdW-DF2": 442, "PBEsol": 443}, "harmonic_with_D_per_cm": 468, "bond_Å": {"r²SCAN+rVV10": 1.948, "rev-vdW-DF2": 1.968, "PBEsol": 1.967}, "force_constant_eV_per_Å2": 6.1}, {"assignment": "Ga–O stretch of O on Ga and W", "at": "O97", "share_percent": 72, "coupling_percent": 5, "modes": 1, "harmonic_per_cm": {"r²SCAN+rVV10": 460, "rev-vdW-DF2": 438, "PBEsol": 448}, "harmonic_with_D_per_cm": 460, "bond_Å": {"r²SCAN+rVV10": 1.9, "rev-vdW-DF2": 1.916, "PBEsol": 1.895}, "force_constant_eV_per_Å2": 7.2}], "strongest_left_out_for_their_coupling": ["skeletal bend at W on five F and two O", "W–F stretch of F on Ga and W"], "agreement": "rev-vdW-DF2's wavenumbers lie a mean 4.4% below r²SCAN+rVV10's, and it agrees on the order of 31 of 31 pairs of bands 20 to 200 cm⁻¹ apart. PBEsol's wavenumbers lie a mean 3.3% below r²SCAN+rVV10's, and it agrees on the order of 20 of 20 pairs of bands 20 to 200 cm⁻¹ apart."}, "after_the_step": {"moving_atoms": "Ga₂WH₂O₃F₄", "modes_given": "16 of 36", "bands": [{"assignment": "O–H stretch of OH on Ga and W", "at": "O111", "modes": 1, "harmonic_per_cm": {"r²SCAN+rVV10": 3797, "rev-vdW-DF2": 3666, "PBEsol": 3686}, "with_anharmonicity_per_cm": 3612, "harmonic_with_D_per_cm": 2765, "bond_Å": {"r²SCAN+rVV10": 0.963, "rev-vdW-DF2": 0.974, "PBEsol": 0.974}, "force_constant_eV_per_Å2": 49.2}, {"assignment": "O–H stretch of weakly hydrogen-bonded OH on Ga and W", "at": "O66", "modes": 1, "harmonic_per_cm": {"r²SCAN+rVV10": 3660, "rev-vdW-DF2": 3534, "PBEsol": 3530}, "with_anharmonicity_per_cm": 3462, "harmonic_with_D_per_cm": 2665, "bond_Å": {"r²SCAN+rVV10": 0.97, "rev-vdW-DF2": 0.981, "PBEsol": 0.982}, "force_constant_eV_per_Å2": 45.7, "hydrogen_bond": "2.27 Å from H to O"}, {"assignment": "bend of OH on Ga and W", "at": "O66 O111", "modes": 2, "harmonic_per_cm": {"r²SCAN+rVV10": 942, "rev-vdW-DF2": 913, "PBEsol": 894}, "range_per_cm": [930, 959], "harmonic_with_D_per_cm": 744}, {"assignment": "W–O stretch of O on Ga and W", "at": "O97", "share_percent": 73, "mixed_with": "Ga–O stretch of O on Ga and W (20%)", "modes": 1, "harmonic_per_cm": {"r²SCAN+rVV10": 859, "rev-vdW-DF2": 826, "PBEsol": 838}, "harmonic_with_D_per_cm": 864, "bond_Å": {"r²SCAN+rVV10": 1.801, "rev-vdW-DF2": 1.813, "PBEsol": 1.807}, "force_constant_eV_per_Å2": 28.7}, {"assignment": "bend of OH on Ga and W", "at": "O66", "share_percent": 59, "mixed_with": "symmetric Ga–O stretch of OH on Ga and W (20%)", "modes": 1, "harmonic_per_cm": {"r²SCAN+rVV10": 702, "rev-vdW-DF2": 676, "PBEsol": 682}}, {"assignment": "symmetric W–F stretch of F on W", "at": "F107 F108", "modes": 1, "harmonic_per_cm": {"r²SCAN+rVV10": 654, "rev-vdW-DF2": 626, "PBEsol": 638}, "harmonic_with_D_per_cm": 652, "bond_Å": {"r²SCAN+rVV10": 1.896, "rev-vdW-DF2": 1.911, "PBEsol": 1.901}, "force_constant_eV_per_Å2": 19.8}, {"assignment": "symmetric Ga–O stretch of OH on Ga and W", "at": "O66 O111", "share_percent": 42, "mixed_with": "bend of OH on Ga and W (25%)", "modes": 1, "harmonic_per_cm": {"r²SCAN+rVV10": 627, "rev-vdW-DF2": 595, "PBEsol": 601}, "bond_Å": {"r²SCAN+rVV10": 1.962, "rev-vdW-DF2": 1.977, "PBEsol": 1.967}, "force_constant_eV_per_Å2": 6.9}, {"assignment": "W–F stretch of F on W", "at": "F106 F107 F110", "modes": 1, "harmonic_per_cm": {"r²SCAN+rVV10": 602, "rev-vdW-DF2": 580, "PBEsol": 592}, "harmonic_with_D_per_cm": 599, "bond_Å": {"r²SCAN+rVV10": 1.911, "rev-vdW-DF2": 1.924, "PBEsol": 1.913}, "force_constant_eV_per_Å2": 17.8}, {"assignment": "antisymmetric W–F stretch of F on W", "at": "F106 F108 F110", "share_percent": 76, "coupling_percent": 11, "modes": 2, "harmonic_per_cm": {"r²SCAN+rVV10": 572, "rev-vdW-DF2": 550, "PBEsol": 556}, "range_per_cm": [549, 578], "by_field_per_cm": {"normal": 553, "in_plane": 573}, "harmonic_with_D_per_cm": 568, "bond_Å": {"r²SCAN+rVV10": 1.911, "rev-vdW-DF2": 1.925, "PBEsol": 1.916}, "force_constant_eV_per_Å2": 17.2}, {"assignment": "bend of OH on Ga and W", "at": "O111", "share_percent": 66, "modes": 1, "harmonic_per_cm": {"r²SCAN+rVV10": 513, "rev-vdW-DF2": 488, "PBEsol": 501}}, {"assignment": "antisymmetric Ga–O stretch of OH on Ga and W", "at": "O66 O111", "share_percent": 42, "mixed_with": "skeletal bend at W on four F and three O (18%); symmetric W–O stretch of OH on Ga and W (16%)", "modes": 1, "harmonic_per_cm": {"r²SCAN+rVV10": 494, "rev-vdW-DF2": 473, "PBEsol": 474}, "harmonic_with_D_per_cm": 472, "bond_Å": {"r²SCAN+rVV10": 1.954, "rev-vdW-DF2": 1.969, "PBEsol": 1.96}, "force_constant_eV_per_Å2": 7.3}, {"assignment": "antisymmetric W–F stretch of F on W", "at": "F110", "share_percent": 37, "mixed_with": "W–O stretch of OH on Ga and W (21%)", "modes": 1, "harmonic_per_cm": {"r²SCAN+rVV10": 477, "rev-vdW-DF2": 457, "PBEsol": 462}, "harmonic_with_D_per_cm": 462, "bond_Å": {"r²SCAN+rVV10": 1.925, "rev-vdW-DF2": 1.937, "PBEsol": 1.924}, "force_constant_eV_per_Å2": 15.8}, {"assignment": "Ga–O stretch of O on Ga and W", "at": "O97", "share_percent": 72, "mixed_with": "W–O stretch of O on Ga and W (16%)", "coupling_percent": 6, "modes": 1, "harmonic_per_cm": {"r²SCAN+rVV10": 462, "rev-vdW-DF2": 440, "PBEsol": 449}, "harmonic_with_D_per_cm": 449, "bond_Å": {"r²SCAN+rVV10": 1.899, "rev-vdW-DF2": 1.914, "PBEsol": 1.894}, "force_constant_eV_per_Å2": 7.2}, {"assignment": "W–O stretch of OH on Ga and W", "at": "O111", "share_percent": 54, "modes": 1, "harmonic_per_cm": {"r²SCAN+rVV10": 422, "rev-vdW-DF2": 399, "PBEsol": 409}, "bond_Å": {"r²SCAN+rVV10": 2.093, "rev-vdW-DF2": 2.109, "PBEsol": 2.091}, "force_constant_eV_per_Å2": 6.0}], "strongest_left_out_for_their_coupling": ["skeletal bend at W on four F and three O"], "agreement": "rev-vdW-DF2's wavenumbers lie a mean 4.1% below r²SCAN+rVV10's, and it agrees on the order of 39 of 39 pairs of bands 20 to 200 cm⁻¹ apart. PBEsol's wavenumbers lie a mean 3.1% below r²SCAN+rVV10's, and it agrees on the order of 39 of 39 pairs of bands 20 to 200 cm⁻¹ apart."}, "difference_spectrum": {"about": "r²SCAN+rVV10's harmonic spectrum of the moving groups alone, after the step less before, for a field along the normal, with Gaussian lines 20 cm⁻¹ wide at half height. These are its largest peaks above 1020 cm⁻¹ that come from the bands given, each as the km/mol of one line of the same height. A band that only shifts makes a loss beside a gain, though one of the two can be too low or too weak to be listed. Gases aren't included. Nor are any groups that were held, whose intensities can change by as much or more, as an adsorbate screens or turns them.", "peaks": [{"per_cm": 3797, "mostly": "O–H stretch of OH on Ga and W"}, {"per_cm": 3663, "mostly": "O–H stretch of weakly hydrogen-bonded OH on Ga and W"}, {"per_cm": 3644, "mostly": "O–H stretch of weakly hydrogen-bonded OH on Ga and W"}], "held_groups": "By PBEsol's forces in fields of ±0.1 V/Å, and with each bond as a local mode, the held bonds' stretches' summed normal intensity goes from 175 to 173 km/mol for 6 O–H."}, "run_times": ["r²SCAN+rVV10 relaxation in VASP, after a rough warm-up in PBEsol, 2 runs (110 to 111 atoms): 1,700 to 3,534 s each on 32 vCPUs (AMD EPYC).", "r²SCAN+rVV10 force constants and dipole derivatives by finite differences in VASP, after a rough warm-up in PBEsol, 9 runs (110 to 111 atoms): 2,416 to 9,540 s each on 32 vCPUs (AMD EPYC, Intel Xeon).", "rev-vdW-DF2 relaxation in VASP, after a rough warm-up in PBEsol, 2 runs (110 to 111 atoms): 3,848 to 4,553 s each on 16 vCPUs (AMD EPYC).", "rev-vdW-DF2 force constants and dipole derivatives by finite differences in VASP, after a rough warm-up in PBEsol, 7 runs (110 to 111 atoms): 1,530 to 13,908 s each on 16 vCPUs (AMD EPYC).", "PBEsol relaxation in VASP, after a rough warm-up in PBEsol, 2 runs (110 to 111 atoms): 2,469 to 2,719 s each on 16 vCPUs (AMD EPYC, Intel Xeon).", "PBEsol force constants and dipole derivatives by finite differences in VASP, after a rough warm-up in PBEsol, 7 runs (110 to 111 atoms): 809 to 8,124 s each on 16 vCPUs (AMD EPYC, Intel Xeon).", "PBEsol Born charges by perturbation theory in VASP, after a rough warm-up in PBEsol, 2 runs (110 to 111 atoms): 4,690 to 4,779 s each on 16 vCPUs (AMD EPYC, Intel Xeon).", "PBEsol forces in two fields along the normal in VASP, after a rough warm-up in PBEsol, 2 runs (110 to 111 atoms): 613 to 925 s each on 16 vCPUs (AMD EPYC)."]}